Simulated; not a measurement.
{"formula": "La3CuSn2", "space_group": "Pnma", "property": "Bader charges", "method": {"name": "r²SCAN, with Bader's analysis of the density", "program": "our DFT code", "known_error": "In our tests on over 100 crystals, our DFT code's and VASP's mean charges of an element differed by 0.01 e in the median, and by about 0.3 e at most, in perchlorates, where our DFT code's match a calculation with all the electrons."}, "notes": ["Sites are numbered by element in the order of the structure's list, and are given only where an element's atoms differ by 0.05 e or more.", "A Bader charge is not an oxidation state: in a salt it's usually smaller, and in an alloy it also counts how the atoms share the space.", "Our own script averages the atoms' charges, and gives any maximum of the density on a bond between two like atoms of a non-metal or metalloid to those atoms.", "Electrons between the atoms, as in an electride, count as an atom's unless the density has a maximum there.", "The values leave out spin–orbit coupling.", "The remaining notes are on the crystal's structure and ground state.", "r²SCAN can give a metal moments that are too large, or that the real one lacks, and can choose the wrong order."], "structure": {"cell": {"a": 12.741, "b": 4.586, "c": 12.481}, "sites": [["La", "4c", 0.0529, 0.25, 0.1254], ["La", "4c", 0.2137, 0.25, 0.8026], ["La", "4c", 0.3759, 0.25, 0.0619], ["Cu", "4c", 0.1288, 0.25, 0.3711], ["Sn", "4c", 0.3055, 0.25, 0.4977], ["Sn", "4c", 0.476, 0.25, 0.8181]], "relaxed_in": "r²SCAN", "starting_structure": "a calculated one from the Alexandria database"}, "values": {"mean_charges_e": {"La": 1.29, "Cu": -0.7, "Sn": -1.58}, "charges_of_unlike_sites_e": {"La1": 1.32, "La2": 1.25, "La3": 1.29, "Sn1": -1.72, "Sn2": -1.45}, "mean_basin_volumes_Å3": {"La": 27.4, "Cu": 21.3, "Sn": 39.4}}, "ground_state": {"method": "r²SCAN", "program": "our DFT code", "energy_above_hull_meV_per_atom": 25, "magnetic_order": "ferromagnetic"}, "run_times": {"this_property": ["Our DFT code, r²SCAN single point with Bader charges (24 atoms, 126 k-points, spin-polarised): 8.8 min on 16 vCPUs (Intel Xeon)."]}}